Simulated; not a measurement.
{"material": "amorphous SiO₂/largely crystalline HfO₂ with an oxide layer of 50% La and 50% Sc", "family": "dipole layers between amorphous silica and largely crystalline hafnia", "design": {"dopant": "La", "codopant": "Sc", "share": 50}, "added_cations_1e14_per_cm2": {"La": 3.63, "Sc": 3.63}, "method": "Learned potentials made this structure. NEP89 quenched the two films, and PET-MAD relaxed them, and then, with every mass set to 25 u, melted the middle of the stack at 5000 K, held it at 3200 K for 4.5 ps, cooled it to 1400 K in 9 ps and then to 100 K, and relaxed it. r²SCAN at 500 eV (PAW, Γ point, dipole correction) then relaxed it for up to 12 steps, towards 0.12 eV/Å. Atoms tagged 0 stayed where the potentials put them, and those tagged 2 moved as one body. The undoped stacks' and crystalline oxides' values were calculated beforehand in the DFT code, with the same PAW files. A threshold shift is the vacuum step of a blank, which is the same stack with a layer of HfO₂, less this stack's.", "check_against_measurements": "This method missed its check: for six elements, differences between mean shifts were 0.32 V off, where 0.25 was allowed and predicting no change gives 0.44. That supports a large change's direction, and not its size. The other quantities are unchecked. Measured with Sc alone, in other stacks: −0.05 V for a whole film of its oxide, with fixed charge taken out (Adachi et al., ECS Transactions 11(4), 157, 2007).", "limits": "There is no silicon channel, gate metal or fixed charge, and the layer was put at the interface by hand. The potentials have no explicit long-range electrostatics. PET-MAD's energies favour large dipoles more than r²SCAN's do, so it probably exaggerates differences between layers. The slab's free faces can set its gap. The melt's height is fixed by an assumed volume for each oxide, which the added thickness mostly repeats.", "note": "This is one small glass. Its step scatters from glass to glass by 0.6 to 1.2 V, depending on the layer, so only the mean of many is a prediction. A state's shares are as the DFT code divides it among the atoms, and another division would give other shares.", "zero_of_the_shifts": "The blank only adds HfO₂ to HfO₂, which should shift nothing, yet its vacuum step lies 0.26 ± 0.05 V from that of the stack with no layer, for an unknown cause. So the zero of these shifts is unsure by about that much, and those from the blank were mostly more negative than the measured ones.", "threshold_shift_of_all_cells_V": {"mean": -0.437, "standard_error": 0.065, "cells": 128, "mean_from_the_stack_with_no_layer": -0.172}, "r2SCAN": {"vacuum_step_hafnia_less_silica_eV": -1.613, "slab_gap_eV": 4.209, "highest_filled_state_shares": {"O": 0.94, "Si": 0.03, "Hf": 0.0, "La": 0.02, "Sc": 0.0}, "lowest_empty_state_shares": {"O": 0.4, "Si": 0.0, "Hf": 0.56, "La": 0.03, "Sc": 0.01}, "threshold_shift_V": 0.196, "largest_force_left_eV_per_angstrom": 0.086, "dopants": {"La": {"effective_coordination_number": 5.39, "oxygen_bond_angstrom": 2.454, "share_of_its_oxygens_on_Si": 0.58, "share_of_its_oxygens_on_Hf": 0.42}, "Sc": {"effective_coordination_number": 4.99, "oxygen_bond_angstrom": 2.084, "share_of_its_oxygens_on_Si": 0.47, "share_of_its_oxygens_on_Hf": 0.47}}, "Si_O_Si_bridges": 41, "oxygens_on_one_Si": 14, "O_O_bonds": 0}, "structure_from_the_learned_potentials": {"cell_angstrom": [10.5, 10.5, 29.0], "elements": "O O O O O O Si O O O O O Si Si O O Si O O Si O O Si Si O O O Si O Si Si O O O O O Si O O O Si O O Si Si Si O Si Si Si Si Si O O Si Si O O O O O Si O O Si O O O O O O O Hf O Hf Hf O Hf Hf Hf O Hf O O O O O O O Hf Hf O Hf Hf O O O O Hf O O O Hf O O O O Hf O O O O O Hf O O O Hf Hf Hf O Hf O O O Hf Hf O O O O O O O O O O Hf Hf O O O Hf O La O La Sc O O La Sc O O O La O O O O Sc O O Sc", "tags": "11011101000011110100001111110101011001101010001011111001111110011000000121112121222212212121211121221121211211122111211112222122112212222121112211111111111111111111", "positions_angstrom": [[6.413, 4.07, 10.62], [0.565, 4.758, 14.82], [5.738, 10.232, 6.182], [1.837, 4.44, 12.535], [10.349, 2.907, 13.14], [3.935, 0.725, 10.767], [6.43, 6.566, 7.41], [7.779, 6.317, 11.05], [1.25, 0.537, 7.295], [0.655, 1.933, 5.175], [3.642, 8.702, 6.62], [6.142, 5.999, 8.932], [9.034, 2.012, 12.782], [4.288, 7.532, 10.522], [10.044, 1.354, 8.982], [4.744, 0.488, 13.194], [0.728, 7.141, 7.811], [2.211, 1.817, 9.349], [9.621, 7.134, 5.265], [8.644, 1.46, 8.15], [10.139, 5.967, 7.569], [3.02, 0.403, 5.502], [3.13, 3.672, 13.185], [0.344, 4.457, 13.254], [10.423, 1.67, 18.305], [9.331, 0.476, 12.255], [9.13, 8.273, 12.319], [6.402, 5.657, 10.48], [0.461, 9.756, 5.07], [5.032, 4.747, 15.304], [0.999, 1.764, 8.332], [5.025, 6.202, 11.174], [2.16, 6.698, 7.159], [0.881, 7.45, 9.407], [6.284, 1.576, 11.278], [4.944, 6.432, 6.696], [1.363, 0.512, 5.679], [7.636, 2.379, 9.037], [0.774, 9.324, 11.437], [7.773, 0.113, 7.923], [3.178, 0.493, 9.402], [8.379, 9.39, 5.753], [8.533, 2.816, 11.465], [7.14, 9.61, 6.81], [4.124, 10.233, 6.56], [3.674, 7.267, 7.331], [8.037, 1.985, 14.034], [10.28, 2.947, 6.16], [8.595, 6.715, 12.413], [10.097, 9.573, 12.517], [1.654, 8.492, 10.379], [7.22, 2.691, 10.565], [2.612, 2.482, 14.183], [0.056, 8.493, 7.216], [9.87, 8.713, 5.763], [4.797, 1.464, 11.906], [0.315, 9.777, 13.959], [2.801, 7.691, 11.206], [4.17, 2.957, 12.168], [5.228, 8.72, 11.017], [9.818, 5.633, 12.668], [9.252, 5.818, 6.212], [8.962, 2.128, 6.698], [4.921, 6.035, 16.335], [6.959, 9.882, 16.466], [9.746, 4.379, 5.569], [3.961, 7.389, 8.926], [6.796, 8.162, 7.474], [7.65, 5.815, 6.618], [4.055, 0.388, 8.053], [0.745, 3.134, 7.475], [2.327, 9.63, 9.454], [5.227, 6.638, 22.4], [1.612, 0.682, 16.353], [5.127, 0.448, 18.478], [8.725, 5.554, 18.505], [5.226, 2.754, 23.874], [6.972, 8.214, 19.775], [3.477, 4.05, 23.504], [1.718, 0.397, 18.402], [1.727, 2.754, 23.876], [6.978, 9.301, 23.501], [10.477, 0.271, 22.115], [6.977, 2.8, 21.919], [5.198, 1.652, 20.193], [5.23, 8.006, 23.871], [5.227, 10.446, 23.926], [3.497, 9.722, 18.119], [3.475, 2.799, 21.919], [1.757, 5.635, 18.711], [3.477, 9.3, 23.501], [8.704, 9.413, 19.958], [6.975, 4.05, 23.503], [0.02, 3.031, 19.819], [3.514, 7.051, 18.325], [3.456, 4.45, 18.326], [3.477, 0.272, 22.112], [5.248, 4.19, 20.043], [8.725, 6.636, 22.401], [10.48, 8.051, 21.915], [10.476, 6.879, 18.265], [8.74, 1.635, 20.281], [10.477, 9.298, 23.502], [5.254, 9.46, 19.949], [3.478, 5.523, 22.114], [6.595, 4.757, 14.926], [3.436, 1.763, 18.218], [1.727, 6.636, 22.399], [1.737, 1.63, 20.185], [7.01, 6.877, 18.213], [8.731, 4.13, 19.965], [8.728, 8.005, 23.872], [8.727, 10.447, 23.93], [6.968, 3.05, 19.814], [2.029, 5.73, 16.648], [6.705, 8.628, 15.532], [10.478, 2.798, 21.921], [8.789, 0.424, 18.607], [10.463, 8.277, 19.759], [3.485, 3.046, 19.842], [8.81, 5.428, 16.5], [5.228, 1.387, 22.401], [3.478, 8.049, 21.917], [1.727, 5.196, 23.927], [5.227, 5.196, 23.928], [5.239, 5.616, 18.529], [1.727, 1.386, 22.403], [8.728, 2.755, 23.876], [5.745, 0.476, 16.397], [1.753, 4.167, 20.168], [8.723, 5.196, 23.93], [6.976, 5.522, 22.114], [1.717, 6.955, 20.271], [6.981, 8.051, 21.916], [1.727, 8.004, 23.87], [6.98, 0.274, 22.113], [1.728, 10.446, 23.929], [3.483, 8.402, 19.809], [10.476, 4.05, 23.505], [1.695, 9.429, 19.9], [5.273, 6.896, 20.204], [8.713, 6.895, 20.215], [8.729, 1.388, 22.404], [10.475, 5.522, 22.116], [7.139, 2.686, 15.953], [6.913, 4.35, 18.153], [2.635, 10.449, 14.405], [3.209, 7.412, 16.231], [8.443, 0.113, 16.424], [9.286, 7.786, 15.579], [5.718, 8.76, 13.228], [10.315, 9.406, 15.926], [3.897, 4.826, 14.115], [0.145, 4.381, 18.241], [6.918, 9.574, 18.109], [2.244, 3.272, 16.281], [7.056, 1.666, 18.323], [3.902, 8.512, 14.632], [4.75, 3.339, 16.055], [10.431, 9.646, 18.094], [0.146, 6.352, 16.046], [1.414, 8.198, 15.982], [7.452, 6.848, 13.552], [7.52, 6.682, 15.557]]}, "structure_after_r2SCAN": {"cell_angstrom": [10.5, 10.5, 29.0], "elements": "O O O O O O Si O O O O O Si Si O O Si O O Si O O Si Si O O O Si O Si Si O O O O O Si O O O Si O O Si Si Si O Si Si Si Si Si O O Si Si O O O O O Si O O Si O O O O O O O Hf O Hf Hf O Hf Hf Hf O Hf O O O O O O O Hf Hf O Hf Hf O O O O Hf O O O Hf O O O O Hf O O O O O Hf O O O Hf Hf Hf O Hf O O O Hf Hf O O O O O O O O O O Hf Hf O O O Hf O La O La Sc O O La Sc O O O La O O O O Sc O O Sc", "tags": "11011101000011110100001111110101011001101010001011111001111110011000000121112121222212212121211121221121211211122111211112222122112212222121112211111111111111111111", "positions_angstrom": [[6.345, 3.96, 10.612], [0.559, 4.403, 14.834], [5.738, 10.232, 6.182], [1.788, 4.097, 12.547], [10.252, 2.588, 13.161], [3.817, 0.484, 10.791], [6.43, 6.566, 7.41], [7.775, 6.132, 11.058], [1.25, 0.537, 7.295], [0.655, 1.933, 5.175], [3.642, 8.702, 6.62], [6.142, 5.999, 8.932], [8.925, 1.72, 12.778], [4.324, 7.48, 10.511], [10.044, 1.357, 8.981], [4.768, 0.225, 13.162], [0.728, 7.141, 7.811], [2.209, 1.779, 9.356], [9.621, 7.134, 5.265], [8.644, 1.46, 8.15], [10.139, 5.967, 7.569], [3.02, 0.403, 5.502], [3.089, 3.36, 13.209], [0.299, 4.119, 13.271], [10.486, 1.293, 18.327], [9.224, 0.184, 12.258], [9.225, 7.968, 12.336], [6.372, 5.547, 10.462], [0.461, 9.756, 5.07], [5.04, 4.412, 15.307], [0.999, 1.764, 8.332], [4.997, 6.109, 11.154], [2.16, 6.698, 7.159], [0.875, 7.377, 9.418], [6.184, 1.402, 11.132], [4.944, 6.432, 6.696], [1.363, 0.512, 5.679], [7.629, 2.378, 9.019], [0.783, 9.228, 11.448], [7.773, 0.113, 7.923], [3.12, 0.414, 9.371], [8.379, 9.39, 5.753], [8.414, 2.586, 11.51], [7.14, 9.61, 6.81], [4.124, 10.233, 6.56], [3.674, 7.267, 7.331], [7.92, 1.637, 14.02], [10.28, 2.947, 6.16], [8.618, 6.44, 12.424], [10.086, 9.337, 12.524], [1.659, 8.439, 10.354], [7.14, 2.569, 10.543], [2.588, 2.153, 14.192], [0.056, 8.493, 7.216], [9.87, 8.713, 5.763], [4.761, 1.208, 11.873], [0.281, 9.525, 13.978], [2.843, 7.701, 11.194], [4.141, 2.694, 12.184], [5.328, 8.602, 11.03], [9.789, 5.308, 12.687], [9.252, 5.818, 6.212], [8.962, 2.128, 6.698], [4.938, 5.682, 16.356], [7.013, 9.529, 16.506], [9.746, 4.379, 5.569], [3.961, 7.389, 8.926], [6.796, 8.162, 7.474], [7.65, 5.815, 6.618], [4.055, 0.388, 8.053], [0.745, 3.134, 7.475], [2.232, 9.573, 9.358], [5.291, 6.246, 22.422], [1.685, 0.31, 16.378], [5.179, 0.068, 18.515], [8.781, 5.177, 18.524], [5.29, 2.362, 23.895], [7.031, 7.831, 19.793], [3.541, 3.658, 23.525], [1.781, 0.014, 18.422], [1.791, 2.363, 23.898], [7.042, 8.91, 23.523], [10.541, -0.12, 22.137], [7.041, 2.409, 21.941], [5.26, 1.272, 20.22], [5.294, 7.615, 23.893], [5.291, 10.055, 23.947], [3.557, 9.34, 18.158], [3.539, 2.408, 21.94], [1.816, 5.26, 18.734], [3.541, 8.909, 23.523], [8.76, 9.03, 19.982], [7.039, 3.659, 23.525], [0.083, 2.647, 19.84], [3.562, 6.682, 18.344], [3.51, 4.078, 18.355], [3.541, -0.119, 22.134], [5.303, 3.816, 20.066], [8.789, 6.245, 22.423], [10.544, 7.659, 21.937], [10.539, 6.503, 18.28], [8.81, 1.25, 20.308], [10.541, 8.906, 23.524], [5.319, 9.079, 19.977], [3.542, 5.131, 22.136], [6.601, 4.434, 14.919], [3.488, 1.389, 18.251], [1.791, 6.245, 22.421], [1.796, 1.245, 20.213], [7.065, 6.505, 18.23], [8.794, 3.746, 19.978], [8.792, 7.614, 23.894], [8.791, 10.056, 23.952], [7.027, 2.675, 19.837], [2.069, 5.374, 16.67], [6.742, 8.27, 15.588], [10.542, 2.406, 21.943], [8.853, 0.048, 18.635], [10.52, 7.896, 19.774], [3.542, 2.672, 19.866], [8.856, 5.07, 16.525], [5.292, 0.996, 22.423], [3.542, 7.658, 21.938], [1.791, 4.804, 23.948], [5.291, 4.805, 23.95], [5.286, 5.238, 18.546], [1.791, 0.995, 22.425], [8.792, 2.364, 23.898], [5.798, 0.12, 16.442], [1.813, 3.792, 20.198], [8.787, 4.805, 23.951], [7.04, 5.131, 22.136], [1.78, 6.572, 20.297], [7.045, 7.66, 21.938], [1.791, 7.613, 23.892], [7.044, -0.117, 22.135], [1.792, 10.054, 23.951], [3.542, 8.018, 19.832], [10.54, 3.659, 23.527], [1.749, 9.044, 19.919], [5.328, 6.512, 20.224], [8.776, 6.508, 20.234], [8.793, 0.996, 22.426], [10.539, 5.131, 22.137], [7.135, 2.342, 15.975], [6.962, 3.977, 18.181], [2.64, 10.099, 14.362], [3.254, 7.074, 16.235], [8.492, -0.241, 16.448], [9.32, 7.442, 15.63], [5.801, 8.504, 13.244], [10.357, 9.06, 15.941], [3.865, 4.501, 14.152], [0.214, 3.992, 18.264], [6.976, 9.199, 18.138], [2.26, 2.907, 16.306], [7.124, 1.295, 18.36], [3.964, 8.223, 14.668], [4.773, 3.002, 16.061], [10.488, 9.264, 18.113], [0.196, 6.007, 16.057], [1.456, 7.841, 15.953], [7.492, 6.582, 13.575], [7.564, 6.334, 15.582]]}, "run_times": ["melt and quench of 2 cells with the learned potential PET-MAD, 64 runs (164 atoms): 2,180 to 5,998 s each on 4 vCPUs (AMD EPYC, Intel Xeon).", "r²SCAN relaxation, 128 runs (164 atoms): 141 to 934 s each on 16 vCPUs (AMD EPYC, Intel Xeon).", "HSE06 single point, 4 runs (164 atoms): 595 to 769 s each on 16 vCPUs (AMD EPYC, Intel Xeon)."]}